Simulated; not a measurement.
{"formula": "CaHfIr", "space_group": "P4/nmm", "property": "relaxed structure and formation energy", "method": {"name": "r²SCAN", "program": "dft", "known_error": "On alloys and other crystals with few anions or none in our tests, it missed measured formation enthalpies by 0.05 eV per atom and volumes by 1.5% on average. Its competing phases and elements may have used any of our builds. Put on one zero, their energies agreed within 0.13 meV per atom in nine of ten, but about one magnetic run in fifty ended in another state."}, "notes": ["A learned potential took the relaxation's first steps, and DFT finished it. No distortion of lower symmetry was looked for, except any that an order of spins or orbitals brings, so the crystal may be unstable against one.", "The values with spin–orbit coupling rest on a further run, with no atom moved. All the others leave it out.", "The hull is built from a list of measured and predicted phases of these elements, in the same method. Most of those were relaxed by a learned potential and then loosely by DFT, which in a few left the potential's cell as it was.", "In our tests the cohesive energies of 22 transition metals missed by 0.4 eV per atom on average, and a compound carries its elements' errors in proportion.", "The states at the Fermi level are averaged over about 0.1 eV.", "The formation energy is relative to fcc Ca, hcp Hf and fcc Ir.", "Our list of phases has no other structure of this formula, so none was compared."], "caution": "Some of these results are doubtful; see the notes after them.", "structure": {"origin_choice": 2, "cell": {"a": 4.503, "c": 7.227}, "sites": [["Ca", "2c", 0.25, 0.25, 0.3667], ["Hf", "2a", 0.75, 0.25, 0], ["Ir", "2c", 0.25, 0.25, 0.8066]], "relaxed_in": "r²SCAN", "before_relaxation": {"source": "a calculated one from the Alexandria database", "space_group": "P4/nmm", "origin_choice": 2, "cell": {"a": 4.526, "c": 7.227}, "sites": [["Ca", "2c", 0.25, 0.25, 0.3662], ["Hf", "2a", 0.75, 0.25, 0], ["Ir", "2c", 0.25, 0.25, 0.806]]}}, "values": {"formation_energy_eV_per_atom": -0.675, "energy_above_hull_meV_per_atom": 27, "cohesive_energy_eV_per_atom": 5.86, "band_gap_eV": 0.0, "states_at_fermi_level_per_eV_per_atom": 1.02, "unenhanced_sommerfeld_coefficient_mJ_per_K2_per_mol_of_atoms": 2.41, "density_g_per_cm3": 9.31, "volume_Å3_per_atom": 24.42, "magnetic_order": "none", "formation_energy_with_spin_orbit_eV_per_atom": -0.672, "band_gap_with_spin_orbit_eV": 0.0, "states_at_fermi_level_with_spin_orbit_per_eV_per_atom": 1.27, "dimensions_of_bonding": 3, "is_polar": false, "nearest_neighbours_Å": {"Hf–Ir": 2.65, "Ca–Ir": 3.18}, "neighbours": {"Ca": "5 Ir (1 at 3.18 and 4 at 3.42 Å), 4 Hf at 3.48 Å and 4 Ca at 3.72 Å", "Hf": "4 Ir at 2.65 Å, 4 Hf at 3.18 Å and 4 Ca at 3.48 Å [distorted cuboctahedron]", "Ir": "4 Hf at 2.65 Å and 5 Ca (1 at 3.18 and 4 at 3.42 Å)"}, "lowest_mixture_of_other_formulas": [{"formula": "HfIr", "space_group": "Cmcm", "share_of_atoms": 0.667, "formation_energy_eV_per_atom": -1.053, "structure_is_by_analogy": true}, {"formula": "Ca", "share_of_atoms": 0.333}], "energy_above_that_mixture_meV_per_atom": 27}, "notes_on_the_results": {"notes": ["The relaxed crystal is itself among the listed phases, one from Alexandria.", "No lower state came from starting with parallel or opposed spins.", "Spin–orbit coupling's change in the states at the Fermi level is so large that it may come from a sharp peak in the density of states, and is then unreliable."]}, "run_times": {"relaxation_and_ground_state": ["The learned potential PET-MAD, first guess at the structure, which DFT may not use (6 atoms): 12 s on 4 vCPUs (AMD EPYC).", "r²SCAN single point, 16 runs: from 5 s (6 atoms, 216 k-points, light settings) to 37 s (12 atoms, 128 k-points, spin-polarised, light settings) on 4 vCPUs, summing to 4.4 min.", "r²SCAN single point (12 atoms, 108 k-points, spin-polarised, light settings): 12 s on 16 vCPUs (Intel Xeon).", "r²SCAN relaxation (6 atoms, 256 k-points, 6 steps): 12 s on 4 vCPUs (Intel Xeon 6975P-C).", "r²SCAN single point with band energies (6 atoms, 294 k-points, bands at 160 k-points): 24 s on 4 vCPUs (Intel Xeon Platinum 8488C).", "r²SCAN single point with density of states (6 atoms, 128 k-points, 1,024-point k-mesh for the density of states): 27 s on 4 vCPUs (Intel Xeon Platinum 8259CL).", "r²SCAN+SOC single point with density of states (6 atoms, 128 k-points, 1,024-point k-mesh for the density of states): 27 s on 4 vCPUs (AMD EPYC 9R45).", "Together these used 28 vCPU-minutes."]}}